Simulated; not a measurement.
{"series": "Capture at the levels of F_C–Sc_Si in 4H-SiC", "what_changes": "the charge", "about": "These values are gathered from the members' own records, and the series may have further members that aren't given here. A pair of members is compared in the methods that have both. The methods disagree on it if two put it in opposite orders, each by more than any stated margin, and it's otherwise too close to tell if one is within that margin. Signs are counted likewise. A percentage is null where the mean size is within the margin. Agreement between methods doesn't show that they're right.", "quantities": [{"quantity": "the level above the valence band, in eV", "methods_and_checks": ["DFT, in supercells of 120 to 224 sites, with the screened hybrid HSE06, r²SCAN with 1/ε∞ of exact exchange (DD-r²SCAN), the middle-range hybrid HISS and plain r²SCAN. Each has its own band edges and its own curves, along the line between the two charges' minima. A small v is a vacancy. HSE06's levels passed their lab check, missing 55 measured ones, mostly in Si, Ge and GaN, by 0.13 eV on average (10% of the gap), while HISS's and r²SCAN's failed it. HSE06's differences within a host missed by 0.14 eV, nearly their own mean size, its only three in oxides were about 0.4 eV too shallow, and no gate oxide or silicon nitride was checked."], "members": [{"member": "(+2/+1)", "note": "It lies on the hexagonal site of C and the quasi-cubic site of Si. Its own record has further notes.", "HSE06": 1.47, "DD-r²SCAN": 1.53, "HISS": 1.76, "r²SCAN": 1.03}, {"member": "(0/-1)", "note": "It lies on the hexagonal site of Si and the quasi-cubic site of C.", "HSE06": 2.78, "DD-r²SCAN": 2.88, "HISS": 3.08, "r²SCAN": 2.37}], "agreement": {"margin": 0.03, "all methods": {"on_each_member's_sign": {"agree": 2, "disagree": 0}, "on_each_pair's_order": {"agree": 1, "disagree": 0}}, "DD-r²SCAN against HSE06": {"on_each_member's_sign": {"agree": 2, "disagree": 0}, "on_each_pair's_order": {"agree": 1, "disagree": 0}, "mean_difference": 0.08, "mean_absolute_difference_as_percent_of_the_mean_size": 3.8, "mean_absolute_difference_in_changes_between_members_as_percent_of_their_mean_size": 3.1}, "HISS against HSE06": {"on_each_member's_sign": {"agree": 2, "disagree": 0}, "on_each_pair's_order": {"agree": 1, "disagree": 0}, "mean_difference": 0.295, "mean_absolute_difference_as_percent_of_the_mean_size": 13.9, "mean_absolute_difference_in_changes_between_members_as_percent_of_their_mean_size": 0.8}, "r²SCAN against HSE06": {"on_each_member's_sign": {"agree": 2, "disagree": 0}, "on_each_pair's_order": {"agree": 1, "disagree": 0}, "mean_difference": -0.425, "mean_absolute_difference_as_percent_of_the_mean_size": 20.0, "mean_absolute_difference_in_changes_between_members_as_percent_of_their_mean_size": 2.3}}}, {"quantity": "the mean of the two charges' relaxation energies, in eV", "methods_and_checks": ["DFT, in supercells of 120 to 224 sites, with the screened hybrid HSE06, r²SCAN with 1/ε∞ of exact exchange (DD-r²SCAN), the middle-range hybrid HISS and plain r²SCAN. Each has its own band edges and its own curves, along the line between the two charges' minima. A small v is a vacancy. These missed their lab check: 20 in HSE06, mostly in GaN, were too large by 0.17 eV on average (53% of their mean), as an offset and not a factor, though changes within a host were good to 28%."], "members": [{"member": "(+2/+1)", "note": "It lies on the hexagonal site of C and the quasi-cubic site of Si. Its own record has further notes.", "HSE06": 0.8, "DD-r²SCAN": 0.87, "HISS": 0.94, "r²SCAN": 0.76}, {"member": "(0/-1)", "note": "It lies on the hexagonal site of Si and the quasi-cubic site of C.", "HSE06": 0.46, "DD-r²SCAN": 0.48, "HISS": 0.54, "r²SCAN": 0.42}], "agreement": {"margin": 0.03, "all methods": {"on_each_member's_sign": {"agree": 2, "disagree": 0}, "on_each_pair's_order": {"agree": 1, "disagree": 0}}, "DD-r²SCAN against HSE06": {"on_each_member's_sign": {"agree": 2, "disagree": 0}, "on_each_pair's_order": {"agree": 1, "disagree": 0}, "mean_difference": 0.045, "mean_absolute_difference_as_percent_of_the_mean_size": 7.1, "mean_absolute_difference_in_changes_between_members_as_percent_of_their_mean_size": 14.7}, "HISS against HSE06": {"on_each_member's_sign": {"agree": 2, "disagree": 0}, "on_each_pair's_order": {"agree": 1, "disagree": 0}, "mean_difference": 0.11, "mean_absolute_difference_as_percent_of_the_mean_size": 17.5, "mean_absolute_difference_in_changes_between_members_as_percent_of_their_mean_size": 17.6}, "r²SCAN against HSE06": {"on_each_member's_sign": {"agree": 2, "disagree": 0}, "on_each_pair's_order": {"agree": 1, "disagree": 0}, "mean_difference": -0.04, "mean_absolute_difference_as_percent_of_the_mean_size": 6.3, "mean_absolute_difference_in_changes_between_members_as_percent_of_their_mean_size": 0.0}}}]}